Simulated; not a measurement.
{"material": "amorphous Ga₀.₇Hf₀.₃O₁.₆₅ on Si₃Ge", "family": "amorphous insulators on silicon, germanium and other cubic channels", "design": {"channel": "Si3Ge", "host": "Ga", "guest": "Hf", "share": 0.3, "nitrogen": 0}, "what": "one cell of amorphous Ga₀.₇Hf₀.₃O₁.₆₅", "formula": "Ga30Hf13O71", "method": "Quenched from the melt with the learned potential PET-MAD, which also gave the vibrations, and relaxed with its cell in r²SCAN (our DFT code). The gap with vibrations is from one snapshot, so its difference from the gap at rest is noisy. A gap is at Γ. It passes over one filled level for every 20 anions, and up to as many empty ones that are spread over fewer than ten atoms. The optical permittivity is from r²SCAN in VASP.", "check_against_measurements": {"summary": "This method failed its check, against internal photoemission from one group on 12 channels and photoemission from seven groups on silicon. Between channels, a change in the insulator's conduction edge over the channel's valence edge was 0.68 eV off (root mean square), where 0.5 was allowed and predicting no change gives 0.70. A change of insulator was 0.69 eV off for electrons, against 0.64, and 0.87 for holes, against 0.92. Without silica, both were about twice as far off as predicting no change. Against internal photoemission, the conduction edges of insulators other than silica lay 0.5 eV too low on silicon, on average, and 0.5 eV too high on germanium. Barriers for holes were 0.7 eV too high on average, and Al₂O₃'s and HfO₂'s on silicon 0.9 to 2.3 eV too high. Nine of the alloy channels weren't compared, SiGe among them. The channel's gap, which the barrier for electrons subtracts, is unchecked, as are the density, the permittivity and the bonds.", "properties": {}}, "caveats": ["By our own rule, a cell is partly crystallised if its cations' strongest Bragg peak is over half a perfect crystal's. Glassy ones have 0.15 to 0.4 of it, and some lie between.", "The hybrid's gaps of these glasses can miss those of real films by about 2 eV either way. Silica's is 9.9 eV against a measured 8.9 (Afanas'ev and Stesmans, 2000)."], "quench_ps": 14.4, "partly_crystallised": false, "density_g_cm3": 5.873, "optical_permittivity_zz": 3.362, "gap_ev": {"r2scan": 3.289, "hse06": 4.406, "dielectric_dependent_pbe0": 5.621, "dielectric_dependent_pbe0_with_vibrations": 5.539}, "cations": {"Ga": {"anions_around": 4.333, "median_bond_angstrom": 1.872}, "Hf": {"anions_around": 6.231, "median_bond_angstrom": 2.107}}, "largest_force_left_ev_angstrom": 0.062, "structure_from_learned_potential": {"lattice_angstrom": [[11.634, 0.0, 0.0], [0.0, 11.634, 0.0], [0.0, 0.0, 11.634]], "sites_fractional": [["O", 0.5682, 0.2013, 0.3784], ["O", 0.7369, 0.8834, 0.1364], ["O", 0.0394, 0.7656, 0.8095], ["O", 0.6494, 0.2124, 0.8263], ["Ga", 0.736, 0.0421, 0.105], ["Ga", 0.6623, 0.5115, 0.23], ["Ga", 0.5285, 0.3484, 0.4306], ["Ga", 0.9852, 0.8909, 0.4586], ["O", 0.1959, 0.9303, 0.9304], ["O", 0.6626, 0.6153, 0.7647], ["O", 0.3839, 0.8036, 0.847], ["Ga", 0.6855, 0.0566, 0.802], ["O", 0.4071, 0.6684, 0.0439], ["O", 0.3685, 0.3048, 0.4239], ["O", 0.031, 0.9863, 0.222], ["Hf", 0.7988, 0.4176, 0.4504], ["Ga", 0.9208, 0.7632, 0.6925], ["O", 0.1966, 0.6519, 0.9622], ["O", 0.1379, 0.9418, 0.4477], ["Ga", 0.1988, 0.822, 0.5457], ["O", 0.7453, 0.5554, 0.3571], ["Ga", 0.3442, 0.2824, 0.0518], ["O", 0.5586, 0.3816, 0.7646], ["Ga", 0.9297, 0.2145, 0.8766], ["O", 0.7441, 0.7846, 0.3656], ["O", 0.5926, 0.0777, 0.164], ["Ga", 0.4666, 0.9853, 0.1811], ["O", 0.9052, 0.6034, 0.7132], ["O", 0.2839, 0.4214, 0.0735], ["O", 0.2162, 0.1647, 0.5684], ["O", 0.0124, 0.1206, 0.9835], ["O", 0.0026, 0.1396, 0.5455], ["O", 0.3871, 0.0333, 0.3165], ["Ga", 0.8534, 0.0983, 0.5953], ["O", 0.8483, 0.1789, 0.7429], ["O", 0.7496, 0.0091, 0.9435], ["O", 0.4416, 0.6059, 0.67], ["O", 0.8771, 0.3833, 0.609], ["O", 0.8293, 0.2863, 0.973], ["Ga", 0.0703, 0.6219, 0.8735], ["Hf", 0.0601, 0.1397, 0.1507], ["Ga", 0.867, 0.6648, 0.3556], ["O", 0.0751, 0.028, 0.7629], ["Hf", 0.2843, 0.7989, 0.0159], ["O", 0.1886, 0.8014, 0.1532], ["O", 0.5253, 0.0359, 0.8257], ["O", 0.5548, 0.8312, 0.6633], ["O", 0.5103, 0.8554, 0.2684], ["Ga", 0.8705, 0.5864, 0.0731], ["O", 0.7878, 0.7653, 0.5856], ["Hf", 0.791, 0.8343, 0.9684], ["Ga", 0.6213, 0.1221, 0.5105], ["Hf", 0.4578, 0.2257, 0.7789], ["O", 0.5996, 0.9718, 0.4609], ["O", 0.5469, 0.2001, 0.6258], ["O", 0.5569, 0.4067, 0.2826], ["O", 0.5739, 0.5124, 0.9546], ["Ga", 0.5677, 0.2352, 0.2201], ["Ga", 0.3182, 0.5434, 0.9905], ["O", 0.3049, 0.1582, 0.8147], ["Hf", 0.6494, 0.3471, 0.9433], ["Ga", 0.1287, 0.099, 0.4484], ["O", 0.9465, 0.8248, 0.0313], ["Ga", 0.0921, 0.1598, 0.6759], ["O", 0.6206, 0.6547, 0.1704], ["O", 0.6585, 0.2845, 0.1052], ["O", 0.3533, 0.3553, 0.6741], ["Hf", 0.8421, 0.2994, 0.151], ["O", 0.4106, 0.2278, 0.1874], ["O", 0.7257, 0.0114, 0.6541], ["O", 0.2454, 0.6746, 0.6027], ["Ga", 0.654, 0.7958, 0.2394], ["Ga", 0.4903, 0.9075, 0.905], ["O", 0.0314, 0.8106, 0.5883], ["O", 0.1739, 0.1682, 0.3153], ["Ga", 0.5218, 0.5327, 0.7918], ["O", 0.6417, 0.4036, 0.5305], ["O", 0.3658, 0.8368, 0.5007], ["O", 0.2516, 0.8866, 0.6814], ["O", 0.9334, 0.5504, 0.4648], ["Ga", 0.4567, 0.9176, 0.4079], ["Ga", 0.2715, 0.3105, 0.5494], ["Hf", 0.0037, 0.4954, 0.613], ["Ga", 0.8045, 0.5651, 0.8361], ["Ga", 0.7304, 0.8832, 0.4959], ["Ga", 0.5686, 0.6603, 0.0174], ["O", 0.7646, 0.6574, 0.9733], ["O", 0.0757, 0.2464, 0.8064], ["O", 0.8517, 0.1266, 0.1615], ["Hf", 0.3968, 0.775, 0.6732], ["Ga", 0.6819, 0.7587, 0.7073], ["O", 0.1188, 0.5295, 0.7536], ["O", 0.221, 0.1692, 0.0601], ["Ga", 0.3319, 0.1861, 0.316], ["O", 0.9214, 0.6599, 0.1986], ["O", 0.7649, 0.4145, 0.8154], ["O", 0.9488, 0.5471, 0.9403], ["O", 0.6036, 0.804, 0.9502], ["O", 0.359, 0.5165, 0.8417], ["Ga", 0.1374, 0.8846, 0.7868], ["Hf", 0.2797, 0.5208, 0.685], ["O", 0.8058, 0.8192, 0.7957], ["O", 0.8586, 0.9791, 0.4765], ["O", 0.9832, 0.7785, 0.3535], ["Hf", 0.1729, 0.1053, 0.9033], ["O", 0.7749, 0.4695, 0.1217], ["O", 0.1634, 0.4281, 0.5628], ["Hf", 0.0248, 0.8226, 0.1827], ["Hf", 0.7088, 0.3096, 0.6836], ["O", 0.0087, 0.297, 0.1697], ["O", 0.8054, 0.3234, 0.3181], ["O", 0.4085, 0.9293, 0.0475], ["O", 0.756, 0.2088, 0.5324], ["O", 0.4685, 0.2782, 0.9492]]}, "structure_after_r2scan": {"lattice_angstrom": [[11.44, -0.036, 0.044], [-0.036, 11.695, 0.146], [0.044, 0.146, 11.726]], "sites_fractional": [["O", 0.5691, 0.1964, 0.3834], ["O", 0.7371, 0.8823, 0.1324], ["O", 0.0424, 0.7636, 0.8031], ["O", 0.6473, 0.2155, 0.8277], ["Ga", 0.738, 0.0418, 0.1045], ["Ga", 0.6624, 0.5097, 0.2304], ["Ga", 0.5299, 0.3426, 0.4317], ["Ga", 0.9862, 0.894, 0.4477], ["O", 0.1959, 0.9275, 0.934], ["O", 0.6625, 0.6211, 0.7678], ["O", 0.3789, 0.8042, 0.8482], ["Ga", 0.6881, 0.0632, 0.8031], ["O", 0.4106, 0.6643, 0.0417], ["O", 0.3673, 0.3033, 0.4235], ["O", 0.0297, 0.9815, 0.2213], ["Hf", 0.8013, 0.4122, 0.4485], ["Ga", 0.9212, 0.7655, 0.6886], ["O", 0.1951, 0.6504, 0.9638], ["O", 0.1407, 0.9461, 0.4464], ["Ga", 0.1959, 0.8235, 0.5475], ["O", 0.7466, 0.5511, 0.3557], ["Ga", 0.3429, 0.2806, 0.0541], ["O", 0.5572, 0.3838, 0.764], ["Ga", 0.9284, 0.215, 0.8769], ["O", 0.7452, 0.781, 0.3611], ["O", 0.5943, 0.077, 0.1673], ["Ga", 0.4659, 0.9834, 0.1808], ["O", 0.9042, 0.6064, 0.71], ["O", 0.2811, 0.4181, 0.0727], ["O", 0.2209, 0.1651, 0.5699], ["O", 0.0093, 0.1195, 0.9861], ["O", 0.0056, 0.1397, 0.5524], ["O", 0.385, 0.0317, 0.315], ["Ga", 0.8543, 0.0998, 0.5958], ["O", 0.8452, 0.1788, 0.7453], ["O", 0.7526, 0.0125, 0.9438], ["O", 0.4422, 0.6092, 0.6699], ["O", 0.8782, 0.3849, 0.6096], ["O", 0.8287, 0.2869, 0.9729], ["Ga", 0.0722, 0.6213, 0.8701], ["Hf", 0.0558, 0.1386, 0.1524], ["Ga", 0.8696, 0.6611, 0.3536], ["O", 0.072, 0.0261, 0.7683], ["Hf", 0.2869, 0.794, 0.0179], ["O", 0.1913, 0.796, 0.1557], ["O", 0.5248, 0.0397, 0.8273], ["O", 0.5506, 0.8392, 0.6729], ["O", 0.5106, 0.8546, 0.2707], ["Ga", 0.8713, 0.5905, 0.0718], ["O", 0.7831, 0.7701, 0.5854], ["Hf", 0.7926, 0.8377, 0.9644], ["Ga", 0.6239, 0.1179, 0.5204], ["Hf", 0.4551, 0.2261, 0.7782], ["O", 0.5995, 0.9705, 0.4626], ["O", 0.5456, 0.2023, 0.6272], ["O", 0.5581, 0.402, 0.2842], ["O", 0.5741, 0.5106, 0.9533], ["Ga", 0.5695, 0.232, 0.2248], ["Ga", 0.3181, 0.5418, 0.9908], ["O", 0.3003, 0.1546, 0.8107], ["Hf", 0.6466, 0.3458, 0.9432], ["Ga", 0.13, 0.1011, 0.4536], ["O", 0.9493, 0.8213, 0.0277], ["Ga", 0.099, 0.1571, 0.681], ["O", 0.6205, 0.6528, 0.1692], ["O", 0.6565, 0.2858, 0.1064], ["O", 0.3524, 0.3555, 0.6737], ["Hf", 0.8431, 0.3021, 0.1497], ["O", 0.4106, 0.2283, 0.1897], ["O", 0.7203, 0.0207, 0.6533], ["O", 0.2389, 0.6754, 0.6085], ["Ga", 0.6533, 0.7918, 0.2358], ["Ga", 0.489, 0.9078, 0.9017], ["O", 0.0283, 0.8115, 0.5794], ["O", 0.1703, 0.1687, 0.3172], ["Ga", 0.522, 0.5337, 0.7916], ["O", 0.6414, 0.4035, 0.5284], ["O", 0.3647, 0.8347, 0.5019], ["O", 0.2499, 0.8901, 0.6795], ["O", 0.9363, 0.5493, 0.4621], ["Ga", 0.4561, 0.9174, 0.4073], ["Ga", 0.2713, 0.3133, 0.5491], ["Hf", 0.0033, 0.4994, 0.6125], ["Ga", 0.8043, 0.5664, 0.8362], ["Ga", 0.7319, 0.8803, 0.4839], ["Ga", 0.5757, 0.6581, 0.0138], ["O", 0.7613, 0.6604, 0.9746], ["O", 0.0772, 0.2437, 0.8075], ["O", 0.8529, 0.1283, 0.1634], ["Hf", 0.3935, 0.7764, 0.6754], ["Ga", 0.6801, 0.7656, 0.7094], ["O", 0.1173, 0.5244, 0.7564], ["O", 0.2209, 0.1645, 0.0613], ["Ga", 0.3311, 0.1849, 0.3181], ["O", 0.9224, 0.6597, 0.1971], ["O", 0.7656, 0.4166, 0.8138], ["O", 0.9457, 0.5502, 0.9384], ["O", 0.6042, 0.805, 0.9453], ["O", 0.3572, 0.5169, 0.8421], ["Ga", 0.1401, 0.8858, 0.7911], ["Hf", 0.2798, 0.5199, 0.6859], ["O", 0.8083, 0.8247, 0.7928], ["O", 0.8587, 0.9818, 0.4733], ["O", 0.9849, 0.7777, 0.3509], ["Hf", 0.1713, 0.1013, 0.9082], ["O", 0.7773, 0.4708, 0.1227], ["O", 0.1637, 0.431, 0.5627], ["Hf", 0.0254, 0.8199, 0.1803], ["Hf", 0.7101, 0.3132, 0.6846], ["O", 0.0121, 0.2979, 0.1655], ["O", 0.8081, 0.3229, 0.3162], ["O", 0.4115, 0.9253, 0.0487], ["O", 0.7594, 0.2136, 0.5324], ["O", 0.4649, 0.276, 0.9482]]}, "run_times": ["r²SCAN and HSE06 on the channel's crystal in our DFT code (8 atoms): 120 s on 16 vCPUs (Intel Xeon).", "melt, quench and vibrations of the glass with PET-MAD, 6 runs (114 atoms): 2,426 to 3,129 s each on 4 vCPUs (AMD EPYC).", "r²SCAN relaxation of the glass in our DFT code, 6 runs (114 atoms): 169 to 341 s each on 16 vCPUs (AMD EPYC, Intel Xeon).", "levels of the glass in our DFT code, once with HSE06 and twice with dielectric-dependent PBE0, 6 runs (114 atoms): 512 to 925 s each on 16 vCPUs (AMD EPYC, Intel Xeon).", "melt and quench of the insulator on the channel with PET-MAD, 10 runs (234 atoms): 522 to 1,609 s each on 16 vCPUs (AMD EPYC, Intel Xeon).", "r²SCAN relaxation of the stack in our DFT code, 10 runs (234 atoms): 173 to 796 s each on 16 vCPUs (AMD EPYC, Intel Xeon)."]}